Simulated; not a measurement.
{"formula": "Ca2Bi10O17", "space_group": "P1", "property": "piezoelectric response", "method": {"name": "r²SCAN+rVV10, from the Berry phases and stresses of strained cells, the Born charges and the vibrations at Γ, at 0 K, with the response to a field in r²SCAN", "program": "dft", "known_error": "In our tests of r²SCAN on three crystals like wurtzite, d₃₃ was 2 to 20% from the measured one, and a soft crystal's coefficients, or those whose electrons' and atoms' parts largely cancel, can be much further off."}, "notes": ["The coefficients are the independent ones of one domain, in Voigt's notation, with x along a and y in the plane of a and b. e is for a held strain, and d for a free crystal. Both change sign in the inverted crystal.", "The values leave out spin–orbit coupling.", "The remaining notes are on the crystal's structure and ground state.", "Without spin–orbit coupling, a wide gap in r²SCAN+rVV10 of an oxide of Bi is typically within about 10% of the measured edge of absorption.", "With spin–orbit coupling a gap in r²SCAN+rVV10 is usually too narrow, so it needn't be nearer the real one than the gap without."], "caution": "Some of these results are doubtful; see the notes after them.", "structure": {"cell": {"a": 7.365, "b": 7.161, "c": 9.818, "alpha": 94.36, "beta": 103.15, "gamma": 104.34}, "sites": [["Ca", "1a", 0, 0, 0], ["Ca", "1a", 0.6227, 0.5106, 0.9799], ["Bi", "1a", 0.2355, 0.1349, 0.6963], ["Bi", "1a", 0.2123, 0.6278, 0.6357], ["Bi", "1a", 0.3117, 0.895, 0.3042], ["Bi", "1a", 0.4164, 0.4034, 0.3036], ["Bi", "1a", 0.5182, 1.0058, 1.0177], ["Bi", "1a", 0.6837, 0.1564, 0.6322], ["Bi", "1a", 0.7681, 0.6712, 0.6896], ["Bi", "1a", 0.8203, 0.8345, 0.3311], ["Bi", "1a", 0.9201, 0.3176, 0.2816], ["Bi", "1a", 1.1359, 0.518, 0.9833], ["O", "1a", 0.0316, 0.8154, 0.6373], ["O", "1a", 0.1451, 0.1606, 0.2268], ["O", "1a", 0.1579, 0.5546, 0.2726], ["O", "1a", 0.2424, 0.8179, 0.0822], ["O", "1a", 0.409, 0.4861, 0.1106], ["O", "1a", 0.2692, 0.1425, 0.9085], ["O", "1a", 0.3324, 0.6226, 0.8504], ["O", "1a", 0.3972, 0.9358, 0.6552], ["O", "1a", 0.5492, 0.3247, 0.7452], ["O", "1a", 0.5547, 0.7815, 0.3839], ["O", "1a", 0.5287, 0.1204, 0.2334], ["O", "1a", 0.7673, 0.5376, 0.3114], ["O", "1a", 0.7396, 0.8422, 0.1142], ["O", "1a", 0.7878, 0.2764, 0.0649], ["O", "1a", 0.8258, 0.0154, 0.7759], ["O", "1a", 0.8816, 0.6788, 0.9007], ["O", "1a", 0.9264, 0.4404, 0.6709]], "relaxed_in": "r²SCAN+rVV10", "starting_structure": "a calculated one from the Alexandria database"}, "values": {"largest_longitudinal_e_C_per_m2": 1.58, "largest_longitudinal_d_pC_per_N": null, "largest_shear_d_pC_per_N": null, "size_of_hydrostatic_d_pC_per_N": null, "largest_longitudinal_g_mV_m_per_N": null, "largest_thickness_coupling_k2_percent": 6.9, "largest_shear_thickness_coupling_k2_percent": 4.1, "largest_clamped_film_e31f_C_per_m2": 0.88, "largest_harvesting_figure_GPa": null, "e_C_per_m2": {"e11": 1.04, "e12": 0.65, "e13": 0.05, "e14": -0.11, "e15": -0.04, "e16": 0.53, "e21": 0.08, "e22": 0.4, "e23": 0.1, "e24": 0.05, "e25": -0.2, "e26": 0.56, "e31": 0.43, "e32": 0.53, "e33": 0.21, "e34": 0.01, "e35": -0.09, "e36": 0.15}, "d_pC_per_N": null}, "ground_state": {"method": "r²SCAN+rVV10", "program": "dft", "energy_above_hull_meV_per_atom": 38, "magnetic_order": "none"}, "notes_on_the_results": {"notes": ["Elastic constants, with the atoms free and no field: C₁₁ = 99.3, C₁₂ = 22.0, C₁₃ = 19.2, C₂₂ = 115, C₂₃ = 20.1, C₃₃ = 58.1, C₄₄ = 15.4, C₅₅ = 2.4 and C₆₆ = 21.3 GPa, among others.", "The longitudinal e is largest in size along (x, y, z) = (0.79, 0.61, 0.06), at +1.58 C/m². Of that, −0.15 comes from the electrons with the atoms held, and +1.73 from the atoms' shifts.", "A plate's most nearly longitudinal thickness vibration has a coupling k² of up to 6.9%, with the plate's normal along (x, y, z) = (0.84, 0.51, 0.19). Along it, the static permittivity with the cell held is 38.3, and the stiffness against stretching is 96 GPa. A shear thickness vibration's k² is up to 4.1%, with the normal along (x, y, z) = (0.95, 0.29, 0.07). Its motion is along (x, y, z) = (−0.02, −0.09, 1.00), with an e of 0.22 C/m² in size and a stiffness at zero field of 3.7 GPa. The static permittivity along that normal is 33.5.", "In a film that its substrate holds in the plane, the transverse coefficient e₃₁,f, which is the charge on its faces for a stretch in the plane, is up to 0.88 C/m² in size, with the film's normal along (x, y, z) = (0.08, 0.08, 0.99). With that normal, e₃₁,f is +0.88 C/m² for a stretch along (x, y, z) = (0.74, 0.67, −0.12), against +0.25 for one across that. Of the +0.88, +0.22 comes from the electrons with the atoms held, and +0.66 from the atoms' shifts, to which the vibration at 28 cm⁻¹ (79% Bi and 18% O, by kinetic energy) gives +0.86. Its square over the permittivity is too unsure to count as a result, since a small error in the forces would change that by more than a quarter.", "The strain coefficients d are too unsure to count one by one, since together they would change by more than a quarter with C₁₁, C₂₂, … C₆₆ each 1 GPa stiffer and the vibrations stiffer by their likely error. Most of that change comes from the vibrations, the lowest of which is at 28 cm⁻¹. So stiffened, the largest longitudinal d would be 23.7 pC/N, a plate's largest voltage coefficient g would be 69.1 mV m/N and the largest shear coefficient would be 47.3 pC/N. The hydrostatic coefficient is too unsure to count as a result, since a small error in the forces would change it by more than a quarter.", "Those oversensitive figures came out as follows: e₃₁,f²/ε 5.3 GPa, the largest longitudinal d 46.5 pC/N, a plate's largest g 152.8 mV m/N, the largest shear coefficient 155.4 pC/N and the hydrostatic coefficient 20.3 pC/N.", "The remaining notes are on the crystal's structure and ground state.", "The crystal's relaxation moved far from the starting structure.", "The ground state's band edges weren't searched for again with spin–orbit coupling, so its gap with that may be too wide."]}, "run_times": {"this_property": ["r²SCAN+rVV10 finite-difference Γ-point phonons with their ground state (29 atoms, 36 k-points): 22 min on 16 vCPUs (AMD EPYC).", "r²SCAN DFPT permittivity and Born charges with their ground state (29 atoms, 36 k-points, further k-points of its own for the field's response): 63 s on 16 vCPUs (AMD EPYC).", "r²SCAN+rVV10 single point with Berry-phase polarisation, 13 runs (29 atoms, 48 k-points): 22 to 61 s each on 16 vCPUs (Intel Xeon), summing to 9.6 min.", "Together these used 8.7 vCPU-hours."]}}